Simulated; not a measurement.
{"formula": "C12H28B10Si2", "space_group": "C2/m", "property": "band gap", "method": {"name": "HSE06, without phonons or spin–orbit coupling, but for the values that name the coupling", "program": "dft", "known_error": "In our tests on crystals of molecules or rare-gas atoms, HSE06's gap was 2 to 4.6 eV narrower than our G₀W₀'s and 3.8 narrower than one measured band gap, though 0.3 above one edge of absorption."}, "structure": {"cell": {"a": 21.671, "b": 7.438, "c": 6.706, "beta": 107.86}, "sites": [["Si", "4i", 0.2075, 0, 0.2692], ["B", "4i", 0.457, 0, 0.2432], ["B", "8j", 0.0301, 0.3802, 0.3371], ["B", "8j", 0.0381, 0.3063, 0.5965], ["C", "4i", 0.1784, 0, 0.5034], ["C", "4i", 0.297, 0, 0.3541], ["C", "4i", 0.3557, 0, 0.3991], ["C", "4i", 0.4247, 0, 0.4481], ["C", "8j", 0.1784, 0.205, 0.1081], ["H", "4i", 0.1253, 0, 0.4504], ["H", "4i", 0.4219, 0, 0.0695], ["H", "8j", 0.0565, 0.3007, 0.2341], ["H", "8j", 0.0697, 0.1781, 0.6646], ["H", "8j", 0.1254, 0.2023, 0.0514], ["H", "8j", 0.1927, 0.3287, 0.1983], ["H", "8j", 0.1954, 0.2112, 0.9711], ["H", "8j", 0.1941, 0.1196, 0.6]], "relaxed_in": "r²SCAN+rVV10", "starting_structure": "a measured one from the Crystallography Open Database"}, "values": {"band_gap_eV": 5.41, "gap_type": "direct", "valence_top_at": "Γ", "conduction_bottom_at": "Γ", "least_direct_gap_eV": 5.41, "band_gap_with_spin_orbit_eV": 5.41}, "ground_state": {"method": "r²SCAN+rVV10", "program": "dft", "energy_above_hull_meV_per_atom": 144, "band_gap_eV": 4.55, "magnetic_order": "none"}, "notes_on_the_results": {"notes": ["Spin–orbit coupling doesn't change the gap in r²SCAN on this structure, and so is taken not to change HSE06's."]}, "run_times": {"this_property": ["HSE06 single point with band energies (52 atoms, 9 k-points, bands at 7 k-points): 18 s on 16 vCPUs (AMD EPYC).", "r²SCAN single point, 2 runs (52 atoms): 7 s (24 k-points) and 11 s (75 k-points) on 16 vCPUs (AMD EPYC).", "r²SCAN single point with band energies, 2 runs (52 atoms, 24 k-points): 9 s (bands at 27 k-points) and 11 s (bands at 46 k-points) on 16 vCPUs (AMD EPYC).", "r²SCAN+SOC single point with band energies (52 atoms, 24 k-points, with a search for the band edges over many further k-points): 19 s on 16 vCPUs (AMD EPYC).", "Together these used 20 vCPU-minutes.", "Of these, the runs added for a study of the band edges with spin–orbit coupling (methods run: r²SCAN, r²SCAN+SOC) used 15 vCPU-minutes.", "A calculation may also rest on runs that weren't added for it."]}}